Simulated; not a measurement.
{"formula": "SrPd2F6", "space_group": "C2/m", "property": "lattice thermal conductivity", "of": {"temperature_K": 300}, "method": {"name": "harmonic phonons by finite displacements in r²SCAN+rVV10", "program": "Our DFT code for the forces and phonopy 4.13 for the interpolation, with our own scripts for the force constants and sums", "known_error": "In our tests of r²SCAN, 11 of 136 crystals with a measured structure had an imaginary mode, and in 7 crystals whose lowest mode was at 20i to 73i cm⁻¹, VASP's lay within 9 cm⁻¹ of it."}, "notes": ["Wavevectors q are in the reciprocal axes of the conventional cell."], "caution": "The crystal's structure or ground state is in some doubt; see the notes after the results.", "values": {"conductivity_W_per_m_K": null}, "structure": {"cell": {"a": 12.761, "b": 4.03, "c": 5.48, "beta": 94.3}, "sites": [["Sr", "2a", 0, 0, 0], ["Pd", "4i", 0.2814, 0, 0.738], ["F", "4i", 0.1292, 0, 0.7015], ["F", "4i", 0.2056, 0, 0.216], ["F", "4i", 0.4358, 0, 0.781]], "relaxed_in": "r²SCAN+rVV10", "starting_structure": "a calculated one from the Alexandria database"}, "ground_state": {"method": "r²SCAN+rVV10", "program": "our DFT code", "energy_above_hull_meV_per_atom": 137, "magnetic_order": "none"}, "notes_on_the_results": {"notes": ["No conductivity was calculated, since the Boltzmann equation needs every phonon to be real.", "There are imaginary modes at 4 of the 6 wavevectors that were calculated. The lowest calculated mode is 34i cm⁻¹ at the zone-boundary point q = (1, 0, 0). It has 56% of its kinetic energy on Pd, 27% on F and 17% on Sr, and moves the atoms mostly along b. So the crystal would distort at 0 K, unless zero-point motion prevents it. Heat can make such a structure stable, which harmonic phonons can't show.", "The remaining notes are on the crystal's structure and ground state.", "In our tests on compounds of Rh, Ir, Pd, Pt or Au with oxygen or a halogen, so narrow a gap in r²SCAN+rVV10 was typically 45 to 65% narrower than HSE06's, which may itself be too wide."]}, "run_times": {"this_property": ["Our DFT code, r²SCAN+rVV10 single point, 81 runs: from 9 s (9 atoms, 384 k-points) to 51 s (18 atoms, 192 k-points) on 16 vCPUs, summing to 25 min.", "Our DFT code, r²SCAN DFPT permittivity and Born charges with their ground state (9 atoms, 162 k-points, further k-points of its own for the field's response): 40 s on 16 vCPUs (AMD EPYC).", "phonopy, phonon spectrum and thermal properties from given force constants (9 atoms): 4 s on 4 vCPUs (Intel Xeon).", "phonopy, phonon density of states from given force constants (9 atoms): 2 s on 4 vCPUs (Intel Xeon).", "Together these used 6.9 vCPU-hours."]}}